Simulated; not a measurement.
{"material": "amorphous Sn₄₈In₃₀Ga₂₂ oxide", "nominal_atomic_percent": {"Ga": 8.03, "In": 10.95, "O": 63.5, "Sn": 17.52}, "how_its_cells_were_made": "The learned potential PET-MAD-S 1.6 cooled 6 melts of about 100 atoms (starting temperature 3500 to 4000 K) at 77 to 88 K/ps, with its pressure corrected to DFT's, to 45% of their starting temperature, and then to 300 K in a few ps. VASP, in r²SCAN+rVV10 without spin, then relaxed each glass's atoms and volume at 0 K. Springs kept the hot anions from pairing. So fast a quench leaves more disorder than a real glass has, and the composition may really crystallise or unmix.", "cells": 6, "density": {"method": "The volume that VASP's r²SCAN+rVV10 gave after the learned potential's quench.", "known_error": "It was 4% from the measured density (root mean square) in 45 oxide glasses and dense films.", "g_per_cm3": 6.39}, "thermal_conductivity": {"method": "Calculated by the harmonic theory of Allen and Feldman, in r²SCAN+rVV10 without spin, by our plane-wave PAW DFT code. That relaxed each cell's atoms again at its volume, to 0.003 eV/Å, and found its force constants by perturbation theory, at 500 eV and Γ. They were interpolated to 4×4×4 wavevectors, with the long-ranged forces of the Born charges. A mode's diffusivity sums its couplings to the others by the heat flux, and we gave that sum's delta function a Gaussian's standard deviation of 1 to 1.1 meV, which is four spacings of the lower half of the modes. The modes have Bose–Einstein statistics, and the structure is frozen at every temperature. Anharmonicity, the long free paths of sound waves, any electrons' heat and a film's interfaces are left out.", "known_error": "It usually reads low, and it failed its check on films. For about 55 bulk oxide glasses at room temperature, it gave a median 0.8 of the measured value, and 0.65 to 1.1 for eight in ten. About a quarter of those were measured as diffusivities, which we multiplied by our own heat capacities. For 19 oxide and nitride films the median was 0.8 too, but that range was 0.5 to 1.6, and it predicted the changes between one laboratory's films no better than assuming none. In–Zn and In–Ga–Zn oxides read 0.45 to 0.75, and no oxide of Hf or Zr could be checked. Other temperatures are nearly unchecked, and the cold values can be much lower still, as Si₃N₄'s was at 100 K.", "numerical_tests": "In tests on three to fourteen oxide cells each, other k-points, a higher cutoff or HSE06 moved the value at 300 K by under 2%. Twice the atoms moved Al₂O₃'s by 2%, and SiO₂'s by −1 ± 8%. VASP's force constants, with our own sum, agreed within 3% in two cells.", "cautions": ["Some of these results are doubtful; see the notes after them."], "at_300_k_w_per_m_k": 0.803, "its_standard_error_over_the_cells": 0.02, "by_cell_at_300_k_w_per_m_k": {"1": 0.772, "2": 0.797, "3": 0.85, "4": 0.813, "5": 0.747, "6": 0.84}, "thermal_diffusivity_at_300_k_mm2_per_s": 0.325, "by_temperature_w_per_m_k": {"100 K": 0.443, "150 K": 0.587, "200 K": 0.686, "250 K": 0.755, "300 K": 0.803, "400 K": 0.862, "500 K": 0.895, "600 K": 0.914}, "notes_on_the_results": {"cautions": ["In cell 6, some interpolated modes away from Γ are imaginary, and are left out."]}}, "minimum_thermal_conductivity": {"method": "Cahill and Pohl's formula, for comparison, with the speeds of sound from Voigt's averages of VASP's r²SCAN+rVV10 elastic constants. For those a learned potential proposed how the ions follow a strain.", "known_error": "For about 75 oxides and nitrides, the value at 300 K was a median 1.0 times the measured one, and 0.7 to 1.6 for eight in ten. Such cells' Young's moduli average about a fifth under the measured ones, so the speeds are probably a tenth low.", "longitudinal_and_transverse_speeds_km_per_s": [5.05, 2.57], "at_300_k_w_per_m_k": 0.93, "at_high_temperature_w_per_m_k": 1.0}, "thermodynamics": {"method": "Our harmonic sums over the same r²SCAN+rVV10 modes of our DFT code, at constant volume.", "known_error": "They weren't checked against measurements. They leave out anharmonicity, expansion, the glass transition and the configurational entropy.", "heat_capacity_j_per_g_k": {"100 K": 0.166, "150 K": 0.245, "200 K": 0.307, "250 K": 0.353, "300 K": 0.386, "400 K": 0.43, "500 K": 0.454, "600 K": 0.469}, "vibrational_entropy_at_300_k_j_per_k_and_mole_of_atoms": 20.5, "zero_point_energy_mev_per_atom": 66.8}, "vibrations": {"method": "Our sums over the same harmonic r²SCAN+rVV10 modes and Allen–Feldman diffusivities of our DFT code, with the cells pooled. A participation ratio is 1 where all atoms share a mode's energy equally.", "known_error": "They weren't checked against measurements. In four cells of various glasses, VASP's wavenumbers agreed within about 5 cm⁻¹ (root mean square). So small a cell describes the lowest band poorly, and overstates a localised mode's participation ratio.", "columns": ["per cent of the modes", "their mean diffusivity in mm²/s", "per cent of the conductivity at 300 K", "their mean participation ratio at Γ", "per cent of the infrared intensity at Γ, by the Born charges of every cell"], "by_wavenumber_per_cm": {"0 to 50": [1.8, 0.879, 6.2, 0.17, 0.3], "50 to 100": [7.8, 0.521, 16.3, 0.28, 1.1], "100 to 150": [10.5, 0.426, 17.6, 0.32, 1.9], "150 to 200": [9.8, 0.389, 14.6, 0.38, 4.0], "200 to 250": [9.0, 0.315, 10.4, 0.39, 6.3], "250 to 300": [8.1, 0.268, 7.6, 0.4, 8.1], "300 to 350": [6.6, 0.223, 4.9, 0.34, 8.9], "350 to 400": [5.5, 0.21, 3.6, 0.26, 8.3], "400 to 450": [5.5, 0.228, 3.7, 0.25, 12.1], "450 to 500": [6.2, 0.243, 4.0, 0.26, 11.2], "500 to 550": [5.8, 0.239, 3.4, 0.25, 11.3], "550 to 600": [5.6, 0.224, 2.8, 0.23, 8.8], "600 to 650": [5.3, 0.207, 2.2, 0.22, 7.0], "650 to 700": [4.7, 0.196, 1.7, 0.18, 5.6], "700 to 750": [4.5, 0.125, 0.9, 0.13, 3.1], "750 to 800": [2.5, 0.063, 0.2, 0.06, 1.5], "800 to 850": [0.6, 0.015, 0.0, 0.02, 0.5], "850 to 900": [0.1, 0.005, 0.0, 0.01, 0.1], "900 to 950": [0.1, 0.006, 0.0, 0.01, 0.1]}}, "dielectric_response": {"method": "Perturbation theory in r²SCAN+rVV10 by our DFT code, on a shifted 2×2×2 mesh, with the ions' part from the harmonic modes at Γ. One soft mode can dominate that part in a cell, so these are medians over every cell.", "known_error": "These weren't themselves checked against measurements. In 356 oxide cells both constants were a median 2% above those of a method in VASP, whose static constant erred by about 25% against measured oxides. That one was 1.6 to 1.8 times too high for five of nine films with much La or Zr, and only 0.4 to 0.6 of the four highest measured constants, those of Nb₂O₅, SrTa₂O₆, LaLuO₃ and a bismuth borate.", "electronic_dielectric_constant": 4.25, "static_dielectric_constant": 15.6, "mean_born_charges_e": {"Ga": 3.07, "In": 3.35, "O": -2.08, "Sn": 4.04}}, "run_times": ["r²SCAN+rVV10 relaxation, perturbation theory with a field and Allen–Feldman sums in our DFT code, 6 runs (96 to 104 atoms): 643 to 744 s each on 16 vCPUs (AMD EPYC)."]}